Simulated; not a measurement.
{"formula": "Sc3MoO6", "space_group": "R-3", "property": "relaxed structure and formation energy", "method": {"name": "r²SCAN+U (U = 2.7 eV on Mo)", "program": "our DFT code", "known_error": "On oxides and halides with a U in our tests, it missed measured formation enthalpies by 0.03 eV per atom and volumes by 1% on average. Its competing phases and elements may have used any of our builds. Put on one zero, their energies agreed within 0.13 meV per atom in nine of ten, but about one magnetic run in fifty ended in another state."}, "notes": ["A learned potential took the relaxation's first steps, and DFT finished it. No distortion of lower symmetry was looked for, except any that an order of spins or orbitals brings, so the crystal may be unstable against one.", "The hull is built from a list of measured and predicted phases of these elements, in the same method. Most of those were relaxed by a learned potential and then loosely by DFT, which in a few left the potential's cell as it was.", "The energies of the metals with a U, and of O₂, F₂ and Cl₂, each have a shift that is fitted to measured formation enthalpies.", "A label such as Mo1 counts that element's sites, in the structure's order.", "The formation energy is relative to hcp Sc (ferromagnetic in r²SCAN, unlike the real metal; the moments lower that metal by about 40 meV per Sc atom), Mo's fitted energy and O₂'s fitted energy.", "Our list of phases has no other structure of this formula, so none was compared.", "In r²SCAN+U, our DFT code puts Mo₂O₃, of which our lists have no measured sample, 0.2 eV per Mo below a mixture of Mo and MoO₂, with the metal at its fitted energy. VASP, whose U acts on other orbitals, puts it 0.1 eV above. So the energy of a reaction in which trivalent Mo changes its valence is unsure by a few tenths of an eV per Mo, which can bear on the energy above the hull. The U also works against Mo–Mo bonds, and removes the pairs of MoO₂'s measured structure.", "Its gap is called direct or indirect in the zone of the magnetic cell, which is twice as large as the crystal's primitive cell and folds its bands.", "The gap in r²SCAN+U may be too narrow, but a U on Mo or W can also open a gap in a crystal that is really a metal.", "r²SCAN+U can choose the wrong magnetic order, or give one to a crystal that really has none."], "values": {"formation_energy_eV_per_atom": -3.423, "energy_above_hull_meV_per_atom": 18, "band_gap_eV": 3.04, "gap_is_direct": false, "least_direct_gap_eV": 3.07, "density_g_per_cm3": 4.5, "volume_Å3_per_atom": 12.06, "magnetic_order": "antiferromagnetic", "kind_of_order_is_decided_in_this_method": true, "net_moment_μB_per_formula_unit": 0.0, "dimensions_of_bonding": 3, "is_polar": false, "nearest_neighbours_Å": {"Sc–O": 2.05, "Mo–O": 2.1}, "neighbours": {"Sc": "6 O at 2.05 to 2.22 Å", "Mo1": "6 O at 2.10 Å [MoO₆ octahedron, angles 81 to 99°]", "Mo2": "6 O at 2.13 Å [MoO₆ octahedron, angles 82 to 98°]", "O1": "3 Sc (1 at 2.05, 1 at 2.18 and 1 at 2.22 Å) and 1 Mo at 2.13 Å", "O2": "1 Mo at 2.10 Å and 3 Sc (2 at 2.11 and 1 at 2.13 Å)"}, "shortest_distances_of_other_pairs_Å": {"Sc–Mo": 3.11, "Sc–Sc": 3.27}, "lowest_mixture_of_other_formulas": [{"formula": "Sc2O3", "space_group": "Ia-3", "share_of_atoms": 0.75, "formation_energy_eV_per_atom": -3.946, "structure_is_from": "the Materials Project"}, {"formula": "Mo2O3", "space_group": "R-3c", "share_of_atoms": 0.25, "formation_energy_eV_per_atom": -1.926, "structure_is_by_analogy": true}], "energy_above_that_mixture_meV_per_atom": 18}, "structure": {"cell": {"a": 8.915, "c": 10.51}, "sites": [["Sc", "18f", 0.0404, 0.2658, 0.2083], ["Mo", "3a", 0, 0, 0], ["Mo", "3b", 0, 0, 0.5], ["O", "18f", 0.0213, 0.218, 0.4005], ["O", "18f", 0.0273, 0.1875, 0.8674]], "relaxed_in": "r²SCAN+U (U = 2.7 eV on Mo)", "before_relaxation": {"source": "a calculated one from the Alexandria database", "space_group": "R-3", "cell": {"a": 9.012, "c": 10.612}, "sites": [["Sc", "18f", 0.0401, 0.2654, 0.2086], ["Mo", "3a", 0, 0, 0], ["Mo", "3b", 0, 0, 0.5], ["O", "18f", 0.0218, 0.2193, 0.4003], ["O", "18f", 0.0274, 0.188, 0.8668]]}}, "notes_on_the_results": {"notes": ["Through its 6 O, Sc shares edges with 4 Sc and 2 Mo, and corners with 4 Sc (Sc–O–Sc 127 to 129°) and 2 Mo. Through its 6 O, each Mo shares edges with 6 Sc, and corners with 6 Sc.", "The relaxed crystal is itself among the listed phases, one from Alexandria.", "Occupations of the d shells' natural orbitals, out of 1 for each spin, with U = 2.7 eV on Mo: Mo1, majority 0.97 × 3, 0.31 × 2 and minority 0.27 × 2, 0.12, 0.11 × 2; Mo2, majority 0.98 × 3, 0.30 × 2 and minority 0.26 × 2, 0.11 × 2, 0.09."]}, "run_times": {"relaxation_and_ground_state": ["The learned potential PET-MAD, first guess at the structure, which DFT may not use (20 atoms): 12 s on 4 vCPUs (AMD EPYC).", "Our DFT code, r²SCAN+U single point, 4 runs (20 atoms, spin-polarised): from 12 s (54 k-points, light settings) to 17 s (54 k-points) on 4 vCPUs, summing to 55 s.", "Our DFT code, r²SCAN+U single point, 10 runs (spin-polarised): from 13 s (20 atoms, 6×6×6 k-mesh) to 88 s (80 atoms, 54 k-points) on 16 vCPUs (AMD EPYC), summing to 5.7 min.", "Our DFT code, r²SCAN+U relaxation (20 atoms, 54 k-points, spin-polarised, 6 steps): 15 s on 4 vCPUs (AMD EPYC 9R05).", "Our DFT code, r²SCAN+U single point (20 atoms, 54 k-points, light settings): 10 s on 4 vCPUs (AMD EPYC).", "Our DFT code, r²SCAN+U single point with band energies (40 atoms, 108 k-points, bands at 44 k-points, spin-polarised): 80 s on 16 vCPUs (AMD EPYC).", "Our DFT code, r²SCAN+U single point with band energies (40 atoms, 108 k-points, bands at 13 k-points, spin-polarised): 6.0 min on 4 vCPUs (Intel Xeon Platinum 8259CL).", "Together these used 2.4 vCPU-hours."]}}